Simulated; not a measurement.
{"formula": "NpPu2F11", "space_group": "Ibam", "property": "Bader charges", "method": {"name": "r²SCAN+U (U = 1 eV on Np and 1 eV on Pu), with Bader's analysis of the density", "program": "our DFT code", "known_error": "In our tests on over 100 crystals, our DFT code's and VASP's mean charges of an element differed by 0.01 e in the median, and by about 0.3 e at most, in perchlorates, where our DFT code's match a calculation with all the electrons."}, "notes": ["A Bader charge is not an oxidation state: in a salt it's usually smaller, and in an alloy it also counts how the atoms share the space.", "Our own script averages the atoms' charges, and gives any maximum of the density on a bond between two like atoms of a non-metal or metalloid to those atoms.", "Electrons between the atoms, as in an electride, count as an atom's unless the density has a maximum there.", "The values leave out spin–orbit coupling.", "The remaining notes are on the crystal's structure and ground state.", "The ground state's moments on neptunium and plutonium are the spins alone, without the orbital moments that spin–orbit coupling brings. The real moments on neptunium and plutonium, and their order, may be quite different, or they may vanish.", "r²SCAN+U can choose the wrong magnetic order, or give one to a crystal that really has none."], "caution": "The crystal's structure or ground state is in some doubt; see the notes after the results.", "structure": {"cell": {"a": 8.351, "b": 10.629, "c": 10.992}, "sites": [["Np", "4a", 0, 0, 0.25], ["Pu", "8j", 0.1425, 0.3188, 0], ["F", "4d", 0.5, 0, 0], ["F", "8j", 0.1275, 0.7164, 0], ["F", "16k", 0.091, 0.17, 0.144], ["F", "16k", 0.2135, 0.0661, 0.3625]], "relaxed_in": "r²SCAN+U (U = 1 eV on Np and 1 eV on Pu)", "starting_structure": "a calculated one from the Alexandria database"}, "values": {"mean_charges_e": {"Np": 2.91, "Pu": 2.65, "F": -0.75}, "mean_basin_volumes_Å3": {"Np": 15.4, "Pu": 17.0, "F": 15.6}}, "ground_state": {"method": "r²SCAN+U", "program": "our DFT code", "energy_above_hull_meV_per_atom": 49, "magnetic_order": "ferromagnetic", "kind_of_order_is_decided_in_this_method": false}, "notes_on_the_results": {"notes": ["The basins leave out 9% of the cell, where the density is under 0.001 electrons per bohr³.", "The remaining notes are on the crystal's structure and ground state.", "The magnetic order is undecided, since the lowest states are too close to rank with confidence.", "The ground state's Fermi level lies about 0.1 eV above a gap of about 1.4 eV, with 2 electrons between them for every 28 atoms.", "The crystal comes out as a metal with its U, which suits insulators: a U favours moments, and an order of charges or orbitals that would open a gap can be missed."]}, "run_times": {"this_property": ["Our DFT code, r²SCAN+U single point with Bader charges (28 atoms, 192 k-points, spin-polarised): 3.7 min on 16 vCPUs (Intel Xeon)."]}}